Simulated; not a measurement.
{"material": "amorphous SiO₂/largely crystalline HfO₂ with an oxide layer of 75% Mg and 25% W", "family": "dipole layers between amorphous silica and largely crystalline hafnia", "design": {"dopant": "Mg", "codopant": "W", "share": 25}, "added_cations_1e14_per_cm2": {"Mg": 5.44, "W": 1.81}, "method": "Learned potentials made this structure. NEP89 quenched the two films, and PET-MAD relaxed them, and then, with every mass set to 25 u, melted the middle of the stack at 5000 K, held it at 3200 K for 4.5 ps, cooled it to 1400 K in 9 ps and then to 100 K, and relaxed it. r²SCAN at 500 eV (PAW, Γ point, dipole correction) then relaxed it for up to 12 steps, towards 0.12 eV/Å. Atoms tagged 0 stayed where the potentials put them, and those tagged 2 moved as one body. The undoped stacks' and crystalline oxides' values were calculated beforehand in the DFT code, with the same PAW files. A threshold shift is the vacuum step of a blank, which is the same stack with a layer of HfO₂, less this stack's.", "check_against_measurements": "This method missed its check: for six elements, differences between mean shifts were 0.32 V off, where 0.25 was allowed and predicting no change gives 0.44. That supports a large change's direction, and not its size. The other quantities are unchecked. No measured shift was compared for W.", "limits": "There is no silicon channel, gate metal or fixed charge, and the layer was put at the interface by hand. The potentials have no explicit long-range electrostatics. PET-MAD's energies favour large dipoles more than r²SCAN's do, so it probably exaggerates differences between layers. The slab's free faces can set its gap. The melt's height is fixed by an assumed volume for each oxide, which the added thickness mostly repeats.", "note": "This is one small glass. Its step scatters from glass to glass by 0.6 to 1.2 V, depending on the layer, so only the mean of many is a prediction. A state's shares are as the DFT code divides it among the atoms, and another division would give other shares.", "zero_of_the_shifts": "The blank only adds HfO₂ to HfO₂, which should shift nothing, yet its vacuum step lies 0.26 ± 0.05 V from that of the stack with no layer, for an unknown cause. So the zero of these shifts is unsure by about that much, and those from the blank were mostly more negative than the measured ones. This layer's mean shift is negative from the blank and positive from the stack with no layer, so the calculation doesn't show which way it moves a threshold.", "threshold_shift_of_all_cells_V": {"mean": -0.252, "standard_error": 0.067, "cells": 127, "mean_from_the_stack_with_no_layer": 0.016}, "r2SCAN": {"vacuum_step_hafnia_less_silica_eV": -2.248, "slab_gap_eV": 3.166, "highest_filled_state_shares": {"Si": 0.03, "O": 0.95, "Hf": 0.0, "Mg": 0.02, "W": 0.0}, "lowest_empty_state_shares": {"Si": 0.0, "O": 0.42, "Hf": 0.13, "Mg": 0.01, "W": 0.44}, "threshold_shift_V": 0.856, "largest_force_left_eV_per_angstrom": 0.04, "dopants": {"Mg": {"effective_coordination_number": 3.53, "oxygen_bond_angstrom": 1.965, "share_of_its_oxygens_on_Si": 0.53, "share_of_its_oxygens_on_Hf": 0.26}, "W": {"effective_coordination_number": 4.15, "oxygen_bond_angstrom": 1.811, "share_of_its_oxygens_on_Si": 0.11, "share_of_its_oxygens_on_Hf": 0.44}}, "Si_O_Si_bridges": 42, "oxygens_on_one_Si": 12, "O_O_bonds": 0}, "structure_from_the_learned_potentials": {"cell_angstrom": [10.5, 10.5, 29.0], "elements": "Si O O O O O O O O O Si Si O Si O O O O O Si O O Si Si Si O O Si O O O O O Si Si Si Si O O O Si O Si O O Si O Si O O O O O O O Si Si O O Si O Si Si O O Si O O O O O Si Hf Hf O Hf Hf O O O Hf O Hf O O O O O O O O O O O Hf Hf O O O O O O O O O O O Hf O O O Hf O Hf Hf O Hf O O Hf O Hf Hf O O Hf O O Hf O O Hf Hf O Hf O O O Hf O Hf O O Hf O O Mg Mg O W O Mg O O O W O O Mg Mg O O Mg O", "tags": "01001000000011111010000110011010001111010101011010101011001001100001111011121212221222222221112211222112122112121211121212221112211121211112122111111111111111111111", "positions_angstrom": [[1.001, 0.464, 6.359], [0.67, 9.402, 10.201], [0.733, 9.462, 5.732], [10.414, 1.648, 6.018], [3.295, 6.94, 10.896], [9.079, 9.995, 8.696], [3.467, 5.588, 7.571], [7.79, 6.24, 5.371], [2.524, 7.428, 5.746], [0.857, 7.606, 7.684], [3.625, 1.691, 6.823], [9.263, 5.832, 5.954], [5.844, 0.259, 12.479], [4.591, 7.899, 10.631], [8.288, 7.27, 15.3], [5.935, 8.539, 15.29], [9.958, 3.879, 11.178], [1.061, 4.887, 7.921], [3.98, 2.32, 12.877], [0.24, 6.236, 8.314], [2.949, 3.075, 7.309], [9.174, 3.035, 8.051], [0.988, 7.881, 6.082], [9.424, 2.275, 11.056], [3.54, 5.192, 11.114], [4.939, 6.402, 5.423], [7.831, 2.153, 5.993], [4.358, 0.926, 12.095], [10.421, 6.193, 9.901], [4.55, 7.909, 7.503], [6.345, 6.312, 13.844], [6.599, 3.22, 8.051], [0.977, 0.293, 7.965], [2.572, 4.368, 8.184], [6.995, 7.672, 14.408], [0.039, 0.01, 9.276], [9.26, 5.312, 10.694], [7.356, 9.298, 10.651], [10.41, 6.859, 5.361], [3.216, 10.347, 12.302], [3.802, 6.824, 6.538], [10.404, 1.424, 10.076], [9.294, 2.764, 6.427], [8.059, 4.865, 9.638], [5.089, 1.95, 6.155], [6.594, 9.376, 12.096], [3.033, 4.423, 9.752], [7.906, 3.385, 9.028], [7.971, 2.357, 10.273], [3.947, 0.714, 8.056], [3.674, 4.163, 14.74], [9.305, 6.053, 7.578], [3.764, 7.297, 16.241], [6.349, 5.993, 7.533], [2.586, 4.579, 12.28], [2.939, 3.472, 13.446], [7.565, 9.588, 9.027], [6.233, 4.165, 5.596], [7.496, 8.733, 13.265], [6.339, 5.727, 5.926], [6.504, 0.295, 8.801], [4.909, 0.317, 9.274], [4.724, 8.602, 16.319], [2.498, 0.951, 5.911], [7.126, 8.416, 8.008], [6.422, 2.822, 6.464], [9.533, 4.225, 5.701], [8.502, 6.119, 11.808], [5.685, 7.035, 9.797], [4.61, 1.313, 10.506], [4.315, 9.309, 9.851], [5.906, 7.376, 8.238], [3.685, 5.417, 18.306], [7.075, 5.321, 18.335], [7.166, 1.606, 19.676], [8.861, 7.042, 23.21], [5.398, 7.969, 19.553], [1.858, 8.296, 21.626], [3.832, 9.47, 19.955], [1.861, 0.322, 21.82], [3.61, 9.708, 22.109], [5.36, 8.296, 21.628], [3.561, 0.173, 18.317], [0.113, 5.892, 23.633], [3.61, 3.085, 23.581], [8.86, 5.57, 21.824], [0.11, 8.332, 23.582], [5.359, 3.046, 21.624], [7.106, 3.084, 23.58], [7.11, 8.335, 23.585], [3.612, 0.645, 23.634], [1.85, 1.236, 17.909], [3.62, 4.236, 19.979], [7.116, 0.83, 16.195], [3.61, 4.457, 22.109], [0.11, 9.707, 22.112], [0.182, 4.719, 16.469], [0.607, 7.085, 15.246], [0.111, 3.084, 23.579], [7.109, 0.645, 23.639], [1.861, 3.047, 21.624], [7.0, 9.398, 19.942], [0.064, 4.084, 19.772], [3.611, 5.894, 23.637], [5.457, 6.506, 18.041], [8.859, 8.296, 21.628], [5.362, 0.321, 21.82], [0.102, 0.007, 18.119], [1.975, 9.178, 18.256], [5.359, 5.571, 21.821], [8.157, 3.585, 17.671], [7.11, 9.707, 22.114], [0.48, 9.662, 16.353], [1.862, 7.042, 23.208], [5.34, 2.699, 19.51], [8.858, 6.131, 17.512], [7.145, 0.132, 18.232], [8.859, 0.32, 21.825], [5.307, 1.174, 18.081], [5.361, 1.792, 23.208], [7.232, 6.844, 19.716], [8.86, 1.793, 23.209], [5.36, 7.042, 23.21], [7.109, 5.896, 23.634], [3.547, 1.685, 19.769], [1.826, 2.74, 19.43], [1.82, 6.635, 17.856], [0.111, 0.645, 23.635], [1.861, 1.794, 23.208], [10.493, 6.833, 19.695], [0.09, 9.377, 19.937], [1.747, 7.804, 19.65], [7.109, 4.458, 22.109], [0.116, 1.57, 19.695], [0.111, 4.458, 22.109], [5.35, 4.063, 18.017], [7.17, 4.166, 19.981], [2.31, 3.942, 17.813], [8.879, 8.013, 19.557], [1.863, 5.572, 21.818], [8.938, 2.685, 19.509], [3.606, 8.336, 23.579], [8.859, 3.046, 21.626], [1.871, 8.267, 16.42], [5.422, 9.103, 17.779], [9.41, 4.987, 14.244], [1.884, 3.755, 15.911], [0.214, 5.415, 18.323], [9.45, 2.334, 15.308], [9.693, 6.039, 15.602], [8.76, 9.272, 18.033], [6.613, 6.144, 11.821], [5.038, 5.043, 11.643], [8.94, 1.29, 17.855], [5.411, 8.185, 11.991], [7.948, 2.419, 16.165], [3.6, 6.884, 19.749], [6.875, 3.49, 15.226], [2.121, 9.313, 11.247], [10.139, 3.136, 13.592], [3.53, 9.743, 16.255], [9.362, 1.77, 12.536], [5.508, 4.634, 14.296], [1.527, 3.028, 14.1]]}, "structure_after_r2SCAN": {"cell_angstrom": [10.5, 10.5, 29.0], "elements": "Si O O O O O O O O O Si Si O Si O O O O O Si O O Si Si Si O O Si O O O O O Si Si Si Si O O O Si O Si O O Si O Si O O O O O O O Si Si O O Si O Si Si O O Si O O O O O Si Hf Hf O Hf Hf O O O Hf O Hf O O O O O O O O O O O Hf Hf O O O O O O O O O O O Hf O O O Hf O Hf Hf O Hf O O Hf O Hf Hf O O Hf O O Hf O O Hf Hf O Hf O O O Hf O Hf O O Hf O O Mg Mg O W O Mg O O O W O O Mg Mg O O Mg O", "tags": "01001000000011111010000110011010001111010101011010101011001001100001111011121212221222222221112211222112122112121211121212221112211121211112122111111111111111111111", "positions_angstrom": [[1.001, 0.464, 6.359], [0.679, 9.39, 10.199], [0.733, 9.462, 5.732], [10.414, 1.648, 6.018], [3.339, 6.915, 10.936], [9.079, 9.995, 8.696], [3.467, 5.588, 7.571], [7.79, 6.24, 5.371], [2.524, 7.428, 5.746], [0.857, 7.606, 7.684], [3.625, 1.691, 6.823], [9.263, 5.832, 5.954], [5.913, 0.196, 12.498], [4.627, 7.881, 10.65], [8.603, 7.204, 15.186], [6.293, 8.471, 15.321], [9.999, 3.867, 11.149], [1.061, 4.887, 7.921], [4.113, 2.258, 12.881], [0.24, 6.236, 8.314], [2.949, 3.075, 7.309], [9.174, 3.035, 8.051], [0.988, 7.881, 6.082], [9.442, 2.272, 11.041], [3.597, 5.168, 11.112], [4.939, 6.402, 5.423], [7.831, 2.153, 5.993], [4.428, 0.851, 12.106], [10.443, 6.192, 9.9], [4.55, 7.909, 7.503], [6.537, 6.261, 13.828], [6.599, 3.22, 8.051], [0.977, 0.293, 7.965], [2.572, 4.368, 8.184], [7.267, 7.596, 14.352], [0.044, -0.005, 9.272], [9.298, 5.303, 10.691], [7.383, 9.269, 10.635], [10.41, 6.859, 5.361], [3.283, 10.273, 12.329], [3.802, 6.824, 6.538], [10.411, 1.411, 10.065], [9.294, 2.764, 6.427], [8.068, 4.861, 9.659], [5.089, 1.95, 6.155], [6.666, 9.326, 12.092], [3.046, 4.423, 9.754], [7.906, 3.385, 9.028], [7.981, 2.359, 10.279], [3.947, 0.714, 8.056], [3.878, 4.121, 14.715], [9.305, 6.053, 7.578], [4.123, 7.238, 16.301], [6.349, 5.993, 7.533], [2.678, 4.531, 12.299], [3.105, 3.428, 13.44], [7.565, 9.588, 9.027], [6.233, 4.165, 5.596], [7.646, 8.681, 13.192], [6.339, 5.727, 5.926], [6.504, 0.295, 8.801], [4.91, 0.294, 9.266], [5.083, 8.546, 16.34], [2.498, 0.951, 5.911], [7.126, 8.416, 8.008], [6.422, 2.822, 6.464], [9.533, 4.225, 5.701], [8.566, 6.117, 11.817], [5.703, 7.017, 9.795], [4.633, 1.259, 10.523], [4.345, 9.28, 9.857], [5.906, 7.376, 8.238], [4.039, 5.383, 18.283], [7.436, 5.286, 18.321], [7.547, 1.551, 19.684], [9.24, 6.97, 23.201], [5.766, 7.912, 19.551], [2.236, 8.224, 21.617], [4.206, 9.417, 19.957], [2.239, 0.25, 21.811], [3.989, 9.636, 22.1], [5.739, 8.224, 21.619], [3.927, 0.128, 18.325], [0.492, 5.82, 23.624], [3.989, 3.014, 23.572], [9.239, 5.498, 21.815], [0.489, 8.26, 23.573], [5.737, 2.974, 21.615], [7.485, 3.012, 23.571], [7.488, 8.263, 23.576], [3.99, 0.573, 23.625], [2.217, 1.204, 17.902], [3.988, 4.184, 19.964], [7.44, 0.807, 16.212], [3.989, 4.385, 22.1], [0.489, 9.635, 22.103], [0.493, 4.691, 16.449], [0.948, 7.068, 15.234], [0.49, 3.012, 23.57], [7.488, 0.573, 23.63], [2.239, 2.975, 21.615], [7.376, 9.341, 19.936], [0.428, 4.039, 19.76], [3.99, 5.823, 23.628], [5.824, 6.461, 18.046], [9.238, 8.225, 21.619], [5.741, 0.249, 21.811], [0.466, -0.031, 18.108], [2.347, 9.136, 18.253], [5.738, 5.499, 21.812], [8.494, 3.541, 17.655], [7.488, 9.635, 22.105], [0.862, 9.647, 16.351], [2.24, 6.97, 23.199], [5.706, 2.651, 19.499], [9.181, 6.115, 17.465], [7.529, 0.098, 18.229], [9.238, 0.248, 21.816], [5.675, 1.122, 18.108], [5.74, 1.72, 23.199], [7.605, 6.789, 19.71], [9.239, 1.721, 23.2], [5.738, 6.97, 23.201], [7.487, 5.824, 23.625], [3.908, 1.635, 19.766], [2.192, 2.696, 19.415], [2.147, 6.597, 17.844], [0.49, 0.573, 23.626], [2.24, 1.722, 23.198], [10.838, 6.774, 19.686], [0.463, 9.315, 19.931], [2.094, 7.752, 19.631], [7.488, 4.386, 22.1], [0.484, 1.522, 19.696], [0.49, 4.386, 22.1], [5.707, 4.015, 18.009], [7.545, 4.115, 19.968], [2.651, 3.911, 17.801], [9.238, 7.966, 19.55], [2.242, 5.5, 21.808], [9.302, 2.636, 19.496], [3.985, 8.264, 23.57], [9.238, 2.974, 21.616], [2.23, 8.238, 16.402], [5.774, 9.055, 17.792], [9.795, 4.979, 14.176], [2.146, 3.671, 15.914], [0.558, 5.374, 18.297], [9.708, 2.324, 15.253], [10.027, 6.011, 15.555], [9.133, 9.239, 18.033], [6.673, 6.139, 11.76], [5.102, 5.02, 11.629], [9.311, 1.261, 17.838], [5.484, 8.137, 11.999], [8.23, 2.416, 16.14], [3.953, 6.836, 19.724], [7.131, 3.477, 15.218], [2.126, 9.287, 11.269], [10.365, 3.102, 13.515], [3.901, 9.697, 16.251], [9.415, 1.785, 12.532], [5.722, 4.568, 14.261], [1.722, 2.948, 14.123]]}, "run_times": ["melt and quench of 2 cells with the learned potential PET-MAD, 64 runs (164 atoms): 1,999 to 5,488 s each on 4 vCPUs (AMD EPYC, Intel Xeon).", "r²SCAN relaxation, 128 runs (164 atoms): 104 to 896 s each on 16 vCPUs (AMD EPYC, Intel Xeon).", "HSE06 single point, 4 runs (164 atoms): 408 to 715 s each on 16 vCPUs (AMD EPYC, Intel Xeon)."]}